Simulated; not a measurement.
{"formula": "MnCrSbF6", "space_group": "C2/c", "property": "lattice thermal conductivity", "of": {"temperature_K": 600}, "method": {"name": "the phonons' Boltzmann equation with three-phonon, four-phonon and isotope scattering but none by spins, and wave-like tunnelling between branches, on forces from r²SCAN+U", "program": "The DFT code, phono3py 4.13 and FourPhonon 1.3, with our own scripts for the force constants", "known_error": "In our tests near 300 K, some in PBEsol, crystals that were too anharmonic for this method or had imaginary modes came out at 0.3 to 4 times the measured value."}, "notes": ["The crystal is taken as perfectly ordered, and any mixing of its elements on one kind of site, as in a solid solution, would usually lower the conductivity, and greatly if their masses differ widely.", "An element's sites are numbered in the order in which the structure lists them.", "Wavevectors q are in the reciprocal axes of the conventional cell. After ≡ comes the shortest equivalent one.", "The values leave out spin–orbit coupling.", "The remaining notes are on the crystal's structure and ground state.", "In our tests on five chlorides and bromides, the gap in r²SCAN with a U was up to 1.5 eV too narrow. We have tested no fluoride, whose gap may be several eV too narrow.", "r²SCAN+U can choose the wrong magnetic order, or give one to a crystal that really has none.", "With a U, an order of the d orbitals can distort a crystal far more than it really does."], "caution": "Some of these results are doubtful; see the notes after them.", "values": {"conductivity_W_per_m_K": null}, "structure": {"cell": {"a": 6.054, "b": 9.086, "c": 10.884, "beta": 101.6}, "sites": [["Mn", "4e", 0, 0.3408, 0.25], ["Cr", "4e", 0, 0.6807, 0.25], ["Sb", "4a", 0, 0, 0], ["F", "8f", 0.0865, 0.4794, 0.6512], ["F", "8f", 0.1024, 0.1837, 0.1323], ["F", "8f", 0.1389, 0.1649, 0.654]], "relaxed_in": "r²SCAN+U (U = 1.7 eV on Mn and 1 eV on Cr)", "starting_structure": "a calculated one from the Alexandria database"}, "ground_state": {"method": "r²SCAN+U", "program": "dft", "energy_above_hull_meV_per_atom": 306, "magnetic_order": "antiferromagnetic"}, "notes_on_the_results": {"notes": ["The conductivity isn't settled, since in displacements as large as thermal motion's at 600 K the cubic forces are 34.5% of the harmonic ones, and we trust force constants of the lattice at rest only up to 30%. The fitted force constants give no imaginary phonon.", "Its phonons' widths are on average 27.8% of their frequencies, counting none as over 100%, where we trust this perturbation theory only up to 8%. Without four-phonon scattering, whose calculated rates are unsure once they are so high, the mean width would be 15.6%. The solution itself came to 0.91 W/(m K), as a mean over directions. That and the figures below may be far off, and count as no values. In our tests, crystals that were too anharmonic mostly came out at 0.4 to 0.9 times their measured conductivities, but CuI at 4 times. The force constants were fitted to the forces in 40 randomly displaced supercells, with Born charges found by perturbation theory with PBEsol+U, on the crystal as relaxed in that, with a U of 2.8 eV on Cr and 3.9 eV on Mn.", "By direction, the solution came to 0.58 W/(m K) along a, 1.23 along b and 0.92 along c.", "The forces are those of the antiferromagnetic state that was calculated, at 0 K. Its spins or orbitals then have less symmetry than the crystal, so the fit averages the force constants over their domains, and misses the harmonic forces by 3.8%. Heat that the spins carry is left out, and so is their scattering of phonons. That scattering would lower the lattice's part, above all where the spins are disordered. In our test at 300 K, MnF₂, MnO and MnTe, and NiO and Fe₂O₃ with a U, came out at 0.7 to 1.4 times their measured conductivities, but Cr₂O₃ at 3.4 times.", "The heat capacity is 2.47 MJ/(m³ K). In displacements as large as classical thermal motion's, the cubic forces are 35% of the harmonic ones. The strongest bonds set that figure, which says little of a loosely held atom. Over all the modes, most of which carry little heat, the phonons' widths are on average 27.8% of their frequencies, and would be 15.6% without four-phonon scattering. Four-phonon collisions make 33% of the scattering of those that carry the heat.", "Half of the heat is carried by phonons below 40 cm⁻¹, and nine tenths below 298, in a spectrum that reaches 539. Half is carried by free paths of over 1.3 nm, in modes that hold 1.7% of the heat capacity. Half is carried by phonons that are faster than 1.7 km/s, and half by those that live longer than 0.62 ps. These medians follow whichever modes still carry the heat, so more scattering can raise them. Those figures are of the mean over directions. In the worst one, half of the heat is carried by modes that hold 0.65% of the heat capacity, and the carriers' velocities have a median component that way of 1.2 km/s, and their lifetimes a median of 1.1 ps. In the best, those are 1.2%, 1.5 km/s and 0.46 ps.", "By frequency, in steps of 50 cm⁻¹ from zero, the shares of the heat are 60, 13, 5, 5, 3, 3, 2, 2 and 3%, with 3% above 450. By branch, counted from the lowest at each wavevector, the first 6 carry 25, 23, 9, 7, 3 and 2%, and the other 48 together 32%.", "These are the 8 modes with the largest shares of the heat on this mesh of 350 wavevectors, each with its number of equivalent wavevectors, its frequency, speed and lifetime, and their joint share: branch 1 at q = (1/7, 0, 0), ×2, 12 cm⁻¹, 1.9 km/s, 12 ps, 3.2%; branch 2 at q = (0, 1/5, 1/5), ×4, 18 cm⁻¹, 2.4 km/s, 4.6 ps, 2.8%; branch 1 at q = (0, 0, 1/5), ×2, 10 cm⁻¹, 1.9 km/s, 13 ps, 2.4%; branch 1 at q = (1/7, 1/5, −1/5), ×4, 20 cm⁻¹, 2.7 km/s, 2.8 ps, 2.2%; branch 2 at q = (1/7, 0, −1/5), ×2, 15 cm⁻¹, 2.1 km/s, 6.9 ps, 2.0%; branch 2 at q = (0, 0, 1/5), ×2, 17 cm⁻¹, 2.7 km/s, 5.4 ps, 2.0%; branch 1 at q = (0, 1/5, 1/5), ×4, 13 cm⁻¹, 1.5 km/s, 6.6 ps, 1.7%; branch 2 at q = (0, 1/5, 0), ×2, 20 cm⁻¹, 2.4 km/s, 4.2 ps, 1.6%. The modes nearest Γ also stand for the longer waves that the mesh misses, so their shares, and those of the lowest frequencies, depend on the mesh. The four-phonon rates are sampled at random, so the lifetime and share of a mode that is scattered mostly that way can be far off.", "It would be 15% higher without four-phonon scattering, the same with one isotope of each element, and 1% lower by relaxation times, which treat every collision as resisting the flow. Tunnelling between modes gives 74% of it, or 0.68 W/(m K), which is left out of the shares of the heat above. Our own correction for the longest sound waves, which phono3py's mesh samples poorly, gives 3% of the conductivity. In grains of 100 nm, whose walls scatter every phonon, it is 0.90 W/(m K), or 99% as much. That includes 0.68 W/(m K) of tunnelling, which was calculated again with the walls' scattering added to the modes' widths. Of the heat in those grains, tunnelling aside, half is carried below 41 cm⁻¹ and nine tenths below 306, and the lowest three branches carry 54%. With tunnelling, the conductivity within such a grain is 0.57 W/(m K) along a, 1.22 along b and 0.91 along c. Tunnelling isn't calculated again for the mean values without four-phonon scattering and with one isotope of each element, but is held at 0.68 W/(m K).", "By the fitted force constants, the lowest optical mode at Γ is 40 cm⁻¹, moving the atoms mostly along a, with 52% of its kinetic energy on F (18% on F3 and 18% on F2), 24% on Mn and 24% on Cr; and the lowest mode of the waves that double the cell, at the zone-boundary point q = (1, 0, 0) ≡ (0, 1, 0), is 5 cm⁻¹, with 67% of its kinetic energy on F (32% on F3 and 28% on F2), 19% on Mn and 14% on Cr. Under 40 cm⁻¹ the fit can be off by tens of cm⁻¹, and can hide a weak instability. A mode can be low because its atoms are heavy, so these shares needn't show which atom is held most loosely.", "At 600 K its phonons are strongly damped. Heat then also shifts their frequencies, which is left out, and can change the value by a third or more.", "Its harmonic spectrum, by frozen waves, leaves it unsettled whether any mode is imaginary. The lowest came out at 10i cm⁻¹ at the zone-boundary point q = (1, 0, 0) ≡ (0, 1, 0).", "The remaining notes are on the crystal's structure and ground state.", "The crystal's relaxation began in space group P-31c with 18 atoms in the primitive cell, and didn't keep that symmetry.", "Started from a learned potential's guess instead, DFT relaxes the crystal into another form, with space group C2/c and 16.65 Å³ per atom, which is 9 meV per atom lower.", "Another structure of this formula, one from Alexandria in space group C2/c too but with its atoms arranged differently, lies 9 meV per atom below the crystal."]}, "run_times": {"this_property": ["Drawing of randomly displaced supercells: 2 s on 4 vCPUs (AMD EPYC).", "r²SCAN+U single point, 44 runs (spin-polarised): from 43 s (108 atoms, 4 k-points) to 12 min (180 atoms, 9 k-points) on 16 vCPUs, summing to 2.8 h.", "PBEsol+U single point, 4 runs (36 atoms, spin-polarised): from 18 s (20 k-points) to 42 s (72 k-points) on 16 vCPUs, summing to 1.8 min.", "PBEsol+U search for the lowest filling of the orbitals (36 atoms, 6 k-points, spin-polarised, light settings): 2.0 min on 4 vCPUs (Intel Xeon).", "PBEsol+U relaxation, 2 runs (36 atoms, spin-polarised): 18 s (20 k-points, 7 steps) and 21 s (36 k-points, 2 steps) on 16 vCPUs.", "PBEsol+U single point with band energies, 2 runs (36 atoms, 72 k-points, spin-polarised): 38 s (bands at 22 k-points) and 2.6 min (bands at 155 k-points) on 16 vCPUs (Intel Xeon).", "PBEsol+U DFPT permittivity and Born charges with their ground state (36 atoms, 48 k-points, further k-points of its own for the field's response, spin-polarised): 2.6 min on 16 vCPUs (Intel Xeon).", "phono3py and FourPhonon, phonon Boltzmann transport with three-phonon scattering and randomly sampled four-phonon processes, after a fit of force constants to given forces (18 atoms, 350 three-phonon q-points): 5.7 min on 16 vCPUs (AMD EPYC).", "Together these used 49 vCPU-hours."]}}